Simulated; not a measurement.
{"formula": "La2MgCoSn", "space_group": "P4/mmm", "property": "relaxed structure and formation energy", "method": {"name": "r²SCAN", "program": "dft", "known_error": "On alloys and other crystals with few anions or none in our tests, it missed measured formation enthalpies by 0.05 eV per atom and volumes by 1.5% on average. Its competing phases and elements may have used any of our builds. Put on one zero, their energies agreed within 0.13 meV per atom in nine of ten, but about one magnetic run in fifty ended in another state."}, "notes": ["A learned potential took the relaxation's first steps, and DFT finished it. No distortion of lower symmetry was looked for, except any that an order of spins or orbitals brings, so the crystal may be unstable against one.", "The values with spin–orbit coupling rest on a further run, with no atom moved. All the others leave it out.", "The hull is built from a list of measured and predicted phases of these elements, in the same method. Most of those were relaxed by a learned potential and then loosely by DFT, which in a few left the potential's cell as it was.", "In our tests the cohesive energies of 22 transition metals missed by 0.4 eV per atom on average, and a compound carries its elements' errors in proportion.", "The states at the Fermi level are averaged over about 0.1 eV.", "Our list of phases has no other structure of this formula, so none was compared.", "r²SCAN puts the magnetic metals Cr, Fe and Co too low in energy beside many of their compounds, so one that has been made can seem unstable, most of all where that element is among its competing phases. In our tests, the formation energies of CoSb, Co₂P, Zr₂Co, HfCo₂, FeGe, FeSi and Cr₃Si lay about 0.1 to 0.2 eV per atom above measured ones, but those of Pt's alloys with Cr or Fe (CrPt₃, FePt, FePt₃ and Fe₃Pt) lay about as far below. r²SCAN puts grey tin, the reference for Sn, about 0.1 eV per atom too far below white tin, the metal (against the real difference in Mehl et al., arXiv:2010.07168). So a metal's formation energy can be about 0.1 eV too high for each Sn atom, as our fit to measured intermetallics also finds, with a wide scatter. That changes its energy above the hull only where elemental Sn is a competing phase."], "values": {"formation_energy_eV_per_atom": -0.353, "energy_above_hull_meV_per_atom": 134, "cohesive_energy_eV_per_atom": 3.86, "band_gap_eV": 0.0, "states_at_fermi_level_per_eV_per_atom": 0.41, "unenhanced_sommerfeld_coefficient_mJ_per_K2_per_mol_of_atoms": 0.97, "density_g_per_cm3": 5.97, "volume_Å3_per_atom": 26.67, "magnetic_order": "none", "formation_energy_with_spin_orbit_eV_per_atom": -0.354, "band_gap_with_spin_orbit_eV": 0.0, "states_at_fermi_level_with_spin_orbit_per_eV_per_atom": 0.42, "dimensions_of_bonding": 3, "is_polar": false, "nearest_neighbours_Å": {"Mg–Co": 2.51, "La–Co": 2.57, "La–Sn": 3.6}, "neighbours": {"La": "2 Co at 2.57 Å (180° apart), 4 Mg at 3.60 Å, 4 Sn at 3.60 Å and 4 La at 3.64 Å", "Mg": "2 Co at 2.51 Å (180° apart), 8 La at 3.60 Å and 4 Sn at 3.64 Å", "Co": "2 Mg at 2.51 Å and 4 La at 2.57 Å", "Sn": "8 La at 3.60 Å and 4 Mg at 3.64 Å [cuboctahedron]"}, "lowest_mixture_of_other_formulas": [{"formula": "La4Sn3", "space_group": "I-43d", "share_of_atoms": 0.333, "formation_energy_eV_per_atom": -0.931, "structure_is_by_analogy": true}, {"formula": "LaMg3", "space_group": "Fm-3m", "share_of_atoms": 0.267, "formation_energy_eV_per_atom": -0.152, "structure_is_from": "the Materials Project"}, {"formula": "La5CoSn2", "space_group": "Pbam", "share_of_atoms": 0.229, "formation_energy_eV_per_atom": -0.593, "structure_is_by_analogy": true}, {"formula": "Co", "share_of_atoms": 0.171}], "energy_above_that_mixture_meV_per_atom": 134}, "structure": {"cell": {"a": 5.15, "c": 5.029}, "sites": [["La", "2e", 0, 0.5, 0.5], ["Mg", "1a", 0, 0, 0], ["Co", "1b", 0, 0, 0.5], ["Sn", "1c", 0.5, 0.5, 0]], "relaxed_in": "r²SCAN", "before_relaxation": {"source": "a calculated one from the Alexandria database", "space_group": "P4/mmm", "cell": {"a": 5.191, "c": 5.025}, "sites": [["La", "2e", 0, 0.5, 0.5], ["Mg", "1a", 0, 0, 0], ["Co", "1b", 0, 0, 0.5], ["Sn", "1c", 0.5, 0.5, 0]]}}, "notes_on_the_results": {"notes": ["The formation energy is relative to double hcp La, hcp Mg, ferromagnetic fcc Co (lower in r²SCAN than its usual form) and grey Sn.", "No lower state came from starting with parallel or opposed spins."]}, "run_times": {"relaxation_and_ground_state": ["The learned potential PET-OMat, first guess at the structure, which DFT may not use (5 atoms): 11 s on 4 vCPUs (AMD EPYC).", "r²SCAN single point, 12 runs: from 8 s (5 atoms, 72 k-points, spin-polarised) to 42 s (10 atoms, 160 k-points, spin-polarised, light settings) on 4 vCPUs (AMD EPYC), summing to 3.4 min.", "r²SCAN relaxation (5 atoms, 288 k-points, 5 steps): 15 s on 4 vCPUs (AMD EPYC).", "r²SCAN single point with band energies (5 atoms, 320 k-points, bands at 168 k-points): 13 s on 4 vCPUs (AMD EPYC).", "r²SCAN single point with density of states (5 atoms, 128 k-points, 1,024-point k-mesh for the density of states): 12 s on 4 vCPUs (AMD EPYC).", "r²SCAN+SOC single point with density of states (5 atoms, 128 k-points, 1,024-point k-mesh for the density of states): 12 s on 16 vCPUs (AMD EPYC).", "Together these used 20 vCPU-minutes."]}}